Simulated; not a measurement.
{"formula": "Tb4SiBr6", "space_group": "Pbam", "property": "Bader charges", "method": {"name": "r²SCAN+rVV10, with Bader's analysis of the density", "program": "our DFT code", "known_error": "In our tests on ten compounds of lanthanides with 4f in the core, our DFT code's charge on the lanthanide was 0.03 to 0.08 e higher than VASP's, and no other element's differed by more."}, "notes": ["Sites are numbered by element in the order of the structure's list, and are given only where an element's atoms differ by 0.05 e or more.", "A Bader charge is not an oxidation state: in a salt it's usually smaller, and in an alloy it also counts how the atoms share the space.", "Our own script averages the atoms' charges, and gives any maximum of the density on a bond between two like atoms of a non-metal or metalloid to those atoms.", "Electrons between the atoms, as in an electride, count as an atom's unless the density has a maximum there.", "The remaining notes are on the crystal's structure and ground state.", "Tb is calculated as trivalent, with its 4f electrons held in the core, so their moment and levels are left out. Its PAW file is pslibrary's, regenerated with an added f projector that was set by agreement with VASP."], "structure": {"cell": {"a": 13.089, "b": 13.91, "c": 4.022}, "sites": [["Tb", "4g", 0.119, 0.1599, 0], ["Tb", "4h", 0.1197, 0.9211, 0.5], ["Si", "2a", 0, 0, 0], ["Br", "4g", 0.2415, 0.3377, 0], ["Br", "4h", 0, 0.2585, 0.5], ["Br", "4h", 0.2419, 0.5891, 0.5]], "relaxed_in": "r²SCAN+rVV10", "starting_structure": "a measured one from the Crystallography Open Database"}, "values": {"mean_charges_e": {"Tb": 1.67, "Si": -2.2, "Br": -0.75}, "charges_of_unlike_sites_e": {"Tb1": 1.71, "Tb2": 1.63}, "mean_basin_volumes_Å3": {"Tb": 17.9, "Si": 31.4, "Br": 37.3}}, "ground_state": {"method": "r²SCAN+rVV10", "program": "our DFT code", "energy_above_hull_meV_per_atom": 0, "magnetic_order_without_4f_moments": "none"}, "notes_on_the_results": {"notes": ["The basins leave out 11% of the cell, where the density is under 0.001 electrons per bohr³."]}, "run_times": {"this_property": ["Our DFT code, r²SCAN+rVV10 single point with Bader charges (22 atoms, 126 k-points): 41 s on 16 vCPUs (AMD EPYC)."]}}